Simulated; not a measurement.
{"formula": "PdSn", "space_group": "Pnma", "property": "orbital make-up of the electronic states", "method": {"name": "r²SCAN, with Löwdin's projections of the states", "program": "our DFT code", "known_error": "In our tests on 61 crystals, our DFT code and VASP agreed within 0.05 eV on a centre and 1 point on a share nine times in ten, but another choice of orbitals often changes a share by 10 to 60% of itself, and typically moves a centre by 0.1 eV, or by 0.3 for an early metal's d and 0.7 for a metal's p."}, "notes": ["Our DFT code projects the states on free atoms' orbitals, made orthogonal by Löwdin's method, and our own script averages over energy, so counts and shares are approximate.", "A shell's centre is the mean energy of the middle 80% of its filled states, over all its element's atoms, and its marks are the means around their 10% and 90% points. Its count includes its share of the bonds, so a formally empty shell has one too.", "Energies are from the Fermi level, and states are counted down to −12 eV, or −17 for Sn 5s and Sn 5p. A shell may have gaps between its marks, so its centre is a mean and needn't be a level. Weight in a distant band can pull a mark far out, and the centre too.", "Densities of states are of both spins, and are converged to about 5%, except beside narrow peaks and in dips. Those at the Fermi level are averaged over about 0.1 eV, so beside a steep edge they take in its tail.", "The rest of the states lies in shells that aren't named, such as most elements' outer s, or in no orbital, as between the atoms. Most metals' empty p shells aren't projected on, so their neighbours' counts and shares take in part of that weight.", "These states are calculated without spin–orbit coupling, which would split Sn 5p."], "caution": "The crystal's structure or ground state is in some doubt; see the notes after the results.", "values": {"filled_shells": {"Pd 4d": {"electrons_per_atom": 9.3, "centre_eV": -3.67, "lower_mark_eV": -5.2, "upper_mark_eV": -2.3}, "Sn 5s": {"electrons_per_atom": 1.5, "centre_eV": -7.61, "lower_mark_eV": -9.9, "upper_mark_eV": -2.0}, "Sn 5p": {"electrons_per_atom": 2.5, "centre_eV": -3.5, "lower_mark_eV": -6.9, "upper_mark_eV": -0.8}}, "states_at_the_fermi_level_per_eV_per_atom": 0.25, "mean_states_per_eV_per_atom_in_ranges_from_the_fermi_level": {"−1.5 to 0 eV": 0.37, "−0.3 to 0 eV": 0.24, "0 to 0.3 eV": 0.27, "0 to 1.5 eV": 0.35}, "shares_at_the_fermi_level_percent": {"Sn 5p": 52, "Pd 4d": 28, "Sn 5s": 14, "the rest": 6}, "states_at_the_fermi_level_per_eV_per_atom_of_its_element": {"Pd 4d": 0.14, "Sn 5s": 0.069, "Sn 5p": 0.25}}, "structure": {"cell": {"a": 6.096, "b": 3.945, "c": 6.475}, "sites": [["Pd", "4c", 0.009, 0.25, 0.1923], ["Sn", "4c", 0.1927, 0.25, 0.5918]], "relaxed_in": "r²SCAN", "starting_structure": "a measured one from the Crystallography Open Database"}, "ground_state": {"method": "r²SCAN", "program": "our DFT code", "energy_above_hull_meV_per_atom": 0, "magnetic_order": "none"}, "notes_on_the_results": {"notes": ["Within 1.5 eV of the Fermi level the density of states, per eV and atom and averaged over about 0.1 eV, is highest (0.54) at the lower end of that range. Within 1.5 eV of the Fermi level it is lowest (0.24) at −0.30 eV.", "The remaining notes are on the crystal's structure and ground state.", "Learned potentials relaxed some other structures of this formula and put them higher, and DFT didn't calculate them, so one may still be lower."]}, "run_times": {"this_property": ["Our DFT code, r²SCAN single point with density of states (8 atoms, 324 k-points, 1,870-point k-mesh for the density of states): 28 s on 16 vCPUs (Intel Xeon)."]}}